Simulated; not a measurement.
{"formula": "TiTa2Ir", "space_group": "Ama2", "property": "Bader charges", "method": {"name": "r²SCAN, with Bader's analysis of the density", "program": "our DFT code", "known_error": "In our tests on over 100 crystals, our DFT code's and VASP's mean charges of an element differed by 0.01 e in the median, and by about 0.3 e at most, in perchlorates, where our DFT code's match a calculation with all the electrons."}, "notes": ["Sites are numbered by element in the order of the structure's list, and are given only where an element's atoms differ by 0.05 e or more.", "A Bader charge is not an oxidation state: in a salt it's usually smaller, and in an alloy it also counts how the atoms share the space.", "Our own script averages the atoms' charges, and gives any maximum of the density on a bond between two like atoms of a non-metal or metalloid to those atoms.", "Electrons between the atoms, as in an electride, count as an atom's unless the density has a maximum there.", "The values leave out spin–orbit coupling."], "values": {"mean_charges_e": {"Ti": 1.22, "Ta": 0.62, "Ir": -2.46}, "charges_of_unlike_sites_e": {"Ta1": 0.68, "Ta2": 0.55}, "mean_basin_volumes_Å3": {"Ti": 10.1, "Ta": 15.7, "Ir": 24.3}}, "structure": {"cell": {"a": 5.122, "b": 7.175, "c": 7.166}, "sites": [["Ti", "4b", 0.25, 0.1236, 0], ["Ta", "4a", 0, 0, 0.3701], ["Ta", "4b", 0.25, 0.3735, 0.2499], ["Ir", "4b", 0.25, 0.248, 0.624]], "relaxed_in": "r²SCAN", "starting_structure": "a calculated one from the Open Quantum Materials Database"}, "ground_state": {"method": "r²SCAN", "program": "our DFT code", "energy_above_hull_meV_per_atom": 0, "magnetic_order": "none"}, "run_times": {"this_property": ["Our DFT code, r²SCAN single point with Bader charges (8 atoms, 700 k-points): 63 s on 4 vCPUs (AMD EPYC)."]}}